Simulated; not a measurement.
{"step": "SiH2I* → SiHI* + H*", "face": "ScSi(010)", "about": "Part of a network of reactions for the thermal atomic layer deposition of ScSi on itself. The slab was cut from the crystal at rev-vdW-DF2's lattice (a = 3.975, b = 9.870, c = 3.658 Å), and is 7.6 Å thick, with its lowest 50% of atoms held and Sc and Si outermost. In rev-vdW-DF2 it had the lowest surface energy of 26 endings of 9 low-index faces that aren't polar, each in its smallest cell, at chemical potentials midway between those of the film's equilibria with its two neighbouring solids. In rev-vdW-DF2's tests of this slab with Cl, CO and an adatom, a finer k-mesh than the energies' moved an energy of adsorption by up to 0.01 eV (0.6%), a wider cell (where the site was the same) by 0.007 eV (0.3%), and more held layers by 0.02 eV (1.1%), where the percentages are of those energies' mean size. Its low work function can bring the program's warning of density in the vacuum, but 7.5 Å more vacuum moved the energies of HN(CH₃)₂, CH₃ and Br by at most 0.001 eV (0.1% of their binding).", "method": "Plane-wave PAW DFT in our DFT code. rev-vdW-DF2 made the structures and vibrations, from starts that learned potentials proposed, and r²SCAN+rVV10, optB88-vdW and RPBE are single points on those structures. optB88-vdW is close kin to rev-vdW-DF2, so their agreement shows little, and RPBE has no dispersion, so it binds large fragments too weakly. A star marks what is adsorbed. Each fragment is alone in its cell on a clean face, where a film that grows is crowded and rough. Energies are electronic, with no zero-point energy unless they say so. The slab is Sc32Si32, with its lowest 32 atoms held, in a cell of 1.16 nm² by 25 Å, with a dipole correction. Its k-mesh is 2×2 shifted for structures and 3×3 for energies, which are extrapolated from a Gaussian smearing of 0.2 eV. Each energy had a search for lower electronic states. rev-vdW-DF2's also tested for a magnet, and the other methods have spin only where it found one. Wavenumbers are with the slab held still, so by the reduced mass the stretch of a bond to one of its atoms is too low, by up to about half where that atom is much the lighter. Reactants and products are each at their lowest found, and apart, from runs that aren't among those timed here. Atoms count as bonded within 1.22 times the sum of their covalent radii plus 0.1 Å, and hollows of different stacking aren't told apart.", "search": "The learned potential PET-MAD began 18 scans and 40 guesses with the bonds half made, and refined the lowest, which it also tried at 24 other places. Another learned potential climbed from 32 copies of the lowest tops. A second search began from a low pose of SiH2I* that DFT had relaxed, and DFT also tried pulling that apart. DFT tried 7 of the lowest paths, and a lower one may exist. Moves between sites and conformers are taken to be faster than the step. One calculator jumped between all these structures, which is the likely cause of any warning on its trajectory's energy.", "known_errors": ["Against 15 barriers of small molecules on Ru, Rh, Ir and NiAl, derived from measurements (three are those of functionals that match molecular beams, one of them RPBE), the mean absolute error was 0.41 eV (46% of the mean size) in rev-vdW-DF2, 0.50 (55%) in r²SCAN+rVV10, 0.35 (39%) in optB88-vdW and 0.16 (18%) in RPBE. On average rev-vdW-DF2 put the 7 from the gas 0.56 eV (77%) too low, the 5 splittings on the surface 0.29 eV (31%) too low and the 3 recombinations 0.28 eV (22%) too high. In rev-vdW-DF2, 29 differences between them of over 0.2 eV (0.87 on average) were 58% off, and 86% had the right sign. So rev-vdW-DF2 missed our pass mark (0.2 eV and 25%, with differences under 50% off and 85% right in sign). RPBE met it. Trends between faces are barely tested. No measured case had a halogen, a precursor or a large ligand, or was on Mo or a silicide.", "A random 162 steps were searched again on PET-MAD alone, about three times as hard and from another seed. In rev-vdW-DF2 its top was over 0.1 eV lower (about 14% of a typical barrier) in 24, and that much higher in 11. Only 10 of the lower ones were converged saddles that lead to the products, and those were at most 0.5 eV lower.", "As a test of the program alone, VASP made r²SCAN+rVV10 single points on the same structures for 1099 steps of smaller fragments without spin. Its barriers differed from our DFT code's by a mean 0.004 eV (0.6% of their mean size), and by at most 0.03."], "outcome": "On the lowest proposed path DFT couldn't converge this step's saddle, so the barrier is only an estimate, which may be too high or too low. The top is no stationary point: DFT relaxed it with its reacting coordinates held where PET-MAD's path was highest, and with springs on any other bond within the adsorbate that was about to part. ", "in_rev-vdW-DF2": {"apart": {"SiH2I*": "Si to 2 Sc and 1 Si; H to 1 Sc; I to 2 Sc", "H*": "H to 2 Sc"}, "at_the_top": {"bonds_to_the_slab_Å": {"Si1–Si(s)": [2.46], "Si1–Sc(s)": [2.78, 3.02, 3.31], "H3–Sc(s)": [2.03, 2.13], "I4–Sc(s)": [2.98, 3.27]}, "own_bonds_Å": {"Si1–H2": 1.56, "Si1–I4": 3.0}, "bader_charge_e": -1.29, "bader_charges_e": {"Si1": 0.51, "H2": -0.68, "H3": -0.51, "I4": -0.62}, "work_function_eV": {"clean": 2.93, "with_it": 3.62}, "d_band_centre_of_the_bonded_atoms_when_clean_eV": 1.38, "largest_move_of_a_slab_atom_Å": 0.19, "wavenumbers_cm-1": "187i 28 45 86 165 199 236 520 678 818 1122 1746", "structure_Å": "Si1 0.00 0.00 1.80; H2 -1.24 -0.93 2.01; H3 -1.58 1.23 1.16; I4 1.72 -2.30 2.66; Si(s) 0.16 -0.49 -0.61; Sc(s) -0.14 2.18 0.07; Sc(s) 2.82 -0.54 0.14; Sc(s) -2.48 -0.39 0.11; Sc(s) 0.43 -3.16 0.11"}}, "notes": ["SiHI* has no energy, as it relaxed to SiH* + I*.", "Another path has a saddle in rev-vdW-DF2, at +1.36 eV from this top."], "run_times": ["a search for a fragment's poses with the learned potential PET-MAD (68 atoms): 293 s on 16 vCPUs (Intel Xeon).", "a search for a step's saddles with the learned potential PET-MAD, 2 runs (68 atoms): 1,317 to 1,451 s each on 16 vCPUs (AMD EPYC, Intel Xeon).", "rev-vdW-DF2 search for a saddle and its ends in our DFT code, with the learned potential PET-MAD choosing the steps, 4 runs (68 atoms): 358 to 6,775 s each on 16 vCPUs (AMD EPYC, Intel Xeon).", "rev-vdW-DF2 relaxation of a slab in our DFT code (64 atoms): 66 s on 16 vCPUs (Intel Xeon).", "rev-vdW-DF2 single point on a slab in our DFT code, with a search for lower electronic states, 3 runs (64 to 68 atoms): 26 to 242 s each on 16 vCPUs (AMD EPYC, Intel Xeon).", "r²SCAN+rVV10 single point on a slab in our DFT code, with a search for lower electronic states, 2 runs (64 to 68 atoms): 95 to 99 s each on 16 vCPUs (AMD EPYC).", "optB88-vdW single point on a slab in our DFT code, with a search for lower electronic states, 2 runs (64 to 68 atoms): 34 to 59 s each on 16 vCPUs (AMD EPYC, Intel Xeon).", "RPBE single point on a slab in our DFT code, with a search for lower electronic states, 2 runs (64 to 68 atoms): 28 to 48 s each on 16 vCPUs (AMD EPYC, Intel Xeon).", "searches for saddles and their ends with a learned potential, and not DFT (68 atoms): 22 s on one shared H100.", "rev-vdW-DF2 force constants of an adsorbate by finite differences in our DFT code (68 atoms): 418 s on 16 vCPUs (Intel Xeon)."]}